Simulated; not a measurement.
{"formula": "V4O5F7", "space_group": "P1", "property": "relaxed structure and formation energy", "method": {"name": "r²SCAN+U (U = 1 eV on V)", "program": "dft", "known_error": "On oxides and halides with a U in our tests, it missed measured formation enthalpies by 0.03 eV per atom and volumes by 1% on average. Its competing phases and elements may have used any of our builds. Put on one zero, their energies agreed within 0.13 meV per atom in nine of ten, but about one magnetic run in fifty ended in another state."}, "notes": ["The hull is built from a list of measured and predicted phases of these elements, in the same method. Most of those were relaxed by a learned potential and then loosely by DFT, which in a few left the potential's cell as it was.", "The energies of the metals with a U, and of O₂, F₂ and Cl₂, each have a shift that is fitted to measured formation enthalpies.", "In our tests on fluorides of Cr and Co, the method favoured the metal's higher valence by about 0.2 eV per metal atom, which bears on the energy above the hull.", "A label such as V1 counts that element's sites, in the structure's order.", "The formation energy is relative to V's fitted energy, O₂'s fitted energy and F₂'s fitted energy.", "Its gap is called direct or indirect in the zone of the magnetic cell, which is twice as large as the crystal's primitive cell and folds its bands.", "In our tests on five chlorides and bromides, the gap in r²SCAN with a U was up to 1.5 eV too narrow. We have tested no fluoride, whose gap may be several eV too narrow.", "r²SCAN+U can choose the wrong magnetic order, or give one to a crystal that really has none.", "A U can give moments to a compound with one d electron that really has none, as it does the metal SrVO₃, and VO₂, whose ions really pair."], "caution": "Some of these results are doubtful; see the notes after them.", "structure": {"cell": {"a": 5.125, "b": 5.328, "c": 7.307, "alpha": 87.17, "beta": 89.88, "gamma": 89.87}, "sites": [["V", "1a", 0, 0, 0], ["V", "1a", -0.0008, 0.0667, 0.5123], ["V", "1a", 0.49, 0.492, 0.0159], ["V", "1a", 0.5014, 0.5771, 0.5255], ["O", "1a", 0.2426, 0.818, 0.9597], ["O", "1a", 0.2401, 0.2462, 0.5539], ["O", "1a", 0.5522, 0.543, 0.748], ["O", "1a", 0.6691, 0.2449, 0.0458], ["O", "1a", 0.6722, 0.8219, 0.4626], ["F", "1a", 0.0607, 0.0382, 0.2559], ["F", "1a", 0.1653, 0.3234, 0.9561], ["F", "1a", 0.1728, 0.7406, 0.5505], ["F", "1a", 0.3682, 0.5307, 0.2641], ["F", "1a", 0.7419, 0.329, 0.4532], ["F", "1a", 0.7473, 0.7435, 0.0671], ["F", "1a", 0.8544, 0.0291, 0.7557]], "relaxed_in": "r²SCAN+U (U = 1 eV on V)", "before_relaxation": {"source": "a calculated one from the Materials Project", "space_group": "P1", "cell": {"a": 5.269, "b": 5.42, "c": 7.523, "alpha": 88.04, "beta": 89.88, "gamma": 89.69}, "sites": [["V", "1a", 0, 0, 0], ["V", "1a", 0.0019, 0.0616, 0.5095], ["V", "1a", 0.4932, 0.4951, 0.0118], ["V", "1a", 0.5046, 0.5703, 0.5241], ["O", "1a", 0.2412, 0.8066, 0.9675], ["O", "1a", 0.2419, 0.2491, 0.5429], ["O", "1a", 0.5432, 0.538, 0.746], ["O", "1a", 0.6851, 0.2508, 0.0344], ["O", "1a", 0.6852, 0.812, 0.4688], ["F", "1a", 0.0498, 0.0352, 0.2545], ["F", "1a", 0.1783, 0.3139, 0.9594], ["F", "1a", 0.1839, 0.7419, 0.5426], ["F", "1a", 0.3893, 0.5272, 0.2624], ["F", "1a", 0.7421, 0.3189, 0.4585], ["F", "1a", 0.744, 0.7503, 0.0588], ["F", "1a", 0.875, 0.0253, 0.7537]]}}, "values": {"formation_energy_eV_per_atom": -2.747, "energy_above_hull_meV_per_atom": 30, "band_gap_eV": 1.52, "gap_is_direct": false, "least_direct_gap_eV": 1.59, "density_g_per_cm3": 3.47, "volume_Å3_per_atom": 12.45, "magnetic_order": "antiferromagnetic", "kind_of_order_is_decided_in_this_method": false, "net_moment_μB_per_formula_unit": 0.0, "dimensions_of_bonding": 3, "is_polar": true, "nearest_neighbours_Å": {"V–O": 1.6, "V–F": 1.9}, "neighbours": {"V1 and V2": "2 O (1 at 1.60 to 1.61 and 1 at 2.17 Å) and 4 F at 1.91 to 1.96 Å [VO₂F₄ octahedron, uneven bonds, angles 80 to 100°]", "V3": "3 O (1 at 1.61, 1 at 1.99 and 1 at 2.17 Å) and 3 F (1 at 1.93, 1 at 1.94 and 1 at 1.95 Å) [VO₃F₃ octahedron, uneven bonds, angles 80 to 100°]", "V4": "3 O (1 at 1.62, 1 at 1.65 and 1 at 2.22 Å, the nearest two 104° apart) and 3 F (1 at 1.90, 1 at 1.91 and 1 at 2.06 Å) [VO₃F₃ octahedron, uneven bonds, angles 76 to 104°]", "O1, O2, O3, O4 and O5": "2 V (1 at 1.60 to 1.65 and 1 at 1.99 to 2.22 Å) (149 to 162° apart)", "F1, F2, F3, F4, F5 and F6": "2 V at 1.90 to 2.06 Å (139 to 161° apart)", "F7": "2 V at 1.93 and 1.94 Å (135° apart)"}, "shortest_distances_of_other_pairs_Å": {"V–V": 3.56}, "lowest_mixture_of_other_formulas": [{"formula": "VOF2", "space_group": "Cc", "share_of_atoms": 0.75, "formation_energy_eV_per_atom": -2.88, "structure_is_from": "our own calculations"}, {"formula": "VO2F", "space_group": "Cc", "share_of_atoms": 0.25, "formation_energy_eV_per_atom": -2.469, "structure_is_from": "the Materials Project"}], "energy_above_that_mixture_meV_per_atom": 30}, "notes_on_the_results": {"notes": ["DFT reaches this structure both by itself and after a learned potential has taken the relaxation's first steps. No distortion of lower symmetry was looked for, except any that an order of spins or orbitals brings, so the crystal may be unstable against one.", "Through their 2 O and 4 F, V1 and V2 each share corners with 6 V (V–F/O–V 135 to 161°). Through their 3 O and 3 F, V3 and V4 each share corners with 6 V (V–O/F–V 139 to 162°).", "Another structure of this formula, one from the Materials Project in space group P1 too but with its atoms arranged differently, lies 24 meV per atom below the crystal. That structure has a formation energy of −2.772 eV per atom and 12.3 Å³ per atom, and is listed with 16 atoms in its primitive cell. On its own mesh of k-points, that structure's gap is 0.9 eV in r²SCAN+U (a full calculation may find another magnetic order, and a gap that differs by about 1 eV).", "The magnetic order is undecided, since the lowest states are too close to rank with confidence.", "The gap depends on the order: in r²SCAN+U and on the same k-points, another state, with a net moment of 1.0 μB per formula unit, has a gap that is 0.08 eV narrower.", "Occupations of the d shells' natural orbitals, out of 1 for each spin, with U = 1 eV on V: V1, majority 0.98, 0.35, 0.29, 0.28, 0.19 and minority 0.31, 0.22, 0.21, 0.19, 0.08; V2, majority 0.98, 0.36, 0.30, 0.29, 0.18 and minority 0.31, 0.22 × 2, 0.18, 0.07; V3, majority 0.97, 0.36, 0.29, 0.28, 0.20 and minority 0.31, 0.22, 0.21, 0.19, 0.08; V4, majority 0.38, 0.36, 0.31, 0.27, 0.26 and minority 0.38, 0.33, 0.30, 0.27, 0.25.", "The electrons with a U may settle in several states, and this is the lowest that a search found in this cell."]}, "run_times": {"relaxation_and_ground_state": ["The learned potential PET-OMat, first guess at the structure, which DFT may not use (16 atoms): 14 s on 4 vCPUs (AMD EPYC).", "r²SCAN+U single point, 38 runs (spin-polarised): from 7 s (16 atoms, 48 k-points) to 63 s (32 atoms, 96 k-points) on 16 vCPUs, summing to 15 min.", "r²SCAN+U single point, 6 runs (16 atoms, light settings): from 17 s (36 k-points) to 30 s (36 k-points, spin-polarised) on 4 vCPUs (Intel Xeon), summing to 2.7 min.", "r²SCAN+U search for the lowest filling of the orbitals, 3 runs (spin-polarised, light settings): from 74 s (32 atoms, 8 k-points) to 82 s (16 atoms, 12 k-points) on 4 vCPUs (Intel Xeon), summing to 4.0 min.", "r²SCAN+U relaxation, 2 runs (16 atoms, spin-polarised): 26 s (36 k-points, 7 steps) and 48 s (48 k-points, 9 steps) on 16 vCPUs (Intel Xeon).", "r²SCAN+U single point with band energies, 3 runs (32 atoms, 96 k-points, spin-polarised): from 92 s (bands at 15 k-points) to 3.1 min (bands at 125 k-points) on 16 vCPUs (Intel Xeon), summing to 6.3 min.", "Together these used 6.4 vCPU-hours."]}}